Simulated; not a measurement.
{"formula": "UI2Cl", "space_group": "Cmcm", "property": "magnetic ordering temperature, exchange couplings and magnons", "method": {"name": "r²SCAN+rVV10 fit to collinear orders' energies, with a classical Monte Carlo", "program": "The DFT code and UppASD 6.0.2", "known_error": "Our tests had too few crystals with such spins to give its error."}, "notes": ["These values belong to the calculated collinear order, which may well not be the real one, and another order would have others.", "The couplings are from the energies of collinear orders, with the relaxed crystal held. 15 runs were made, in cells of up to 32 atoms. The k-meshes have 24 to 80 points.", "The Curie–Weiss temperature is much rougher than an ordering temperature, and can have the wrong sign where couplings compete.", "With the same couplings, quantum spins S would have mean-field and Curie–Weiss temperatures (S + 1)/S times as large as these classical ones.", "The remaining notes are on the crystal's structure and ground state.", "A partly filled 5f shell has several states in r²SCAN, and a calculation can end in one that is up to 0.1 eV per atom above the lowest, with another gap and another ranking of the magnetic orders.", "The ground state's moments on uranium are the spins alone, without the orbital moments that spin–orbit coupling brings. The real moments on uranium, and their order, may be quite different, or they may vanish.", "r²SCAN puts the filled 5f levels of uranium too high and the empty ones too low, so the real gap may be much wider than r²SCAN's, as it was by 1.5 to 2 eV in our tests of three dioxides.", "The ground state's two gaps alone don't show whether spin–orbit coupling has inverted the bands.", "r²SCAN+rVV10 can choose the wrong magnetic order, or give one to a crystal that really has none."], "caution": "Some of these results are doubtful; see the notes after them.", "structure": {"cell": {"a": 4.184, "b": 13.682, "c": 9.779}, "sites": [["U", "4c", 0, 0.2384, 0.25], ["I", "8f", 0, 0.137, 0.562], ["Cl", "4c", 0, 0.6054, 0.25]], "relaxed_in": "r²SCAN+rVV10", "starting_structure": "a calculated one from the Alexandria database"}, "values": {"curie_temperature_K": null}, "ground_state": {"method": "r²SCAN+rVV10", "program": "dft", "energy_above_hull_meV_per_atom": 16, "magnetic_order": "ferromagnetic", "kind_of_order_is_decided_in_this_method": false}, "notes_on_the_results": {"notes": ["Those differ slightly, which adds to the error of any difference between the runs, and can by itself fail a check.", "The fit is too poor for any of the figures below to be given as a value. Such a misfit comes from couplings of more than two spins, from orbitals that are filled differently in different orders, or from longer couplings than could be fitted.", "They are fitted to E = −Σ J e·e over pairs of unit vectors, so a positive J favours parallel spins. There are 6 couplings, out to 8.4 Å, which take in those of longer bonds. Of the couplings, 4 are too small to tell from none, and taken as none. The fit misses the energies by 5.7 meV per spin, where those energies span 31 meV per spin. The spins are U 3.0 μB, by the orders' net moments. Spin–orbit coupling is left out, and the functional describes the f moments of U badly, so what follows may be far from the truth.", "The chief couplings in meV, each with the first atom's number of such neighbours: U–U +2.34 (4 at 5.33 Å), +7.03 (2 at 8.37 Å).", "All of one atom's couplings add up to: U +23.4 meV.", "In the model this order is stable against every small turn, so no spiral, canting or other order lies lower.", "In a classical Monte Carlo (UppASD) it orders at 52 K, against 91 K in mean field. In one direction its order has next to no stiffness, since its layers or chains are hardly coupled or since couplings cancel, and a lone layer or chain of such spins never quite orders. So the Monte Carlo's figure is only an estimate: the temperature at which the order spreads across the finite sample that was simulated, or across one of its layers. Whether and where the real crystal orders would depend on its anisotropy and on quantum fluctuations, which are left out. The Curie–Weiss temperature is +91 K for these classical spins.", "Magnons, by UppASD's linear spin-wave theory without anisotropy: their band is 29 meV wide, and some spins twist almost freely, at least in one direction, so no stiffness is given for the long waves.", "The remaining notes are on the crystal's structure and ground state.", "The magnetic order is undecided, since the lowest states are too close to rank with confidence.", "The gap depends on the order: in r²SCAN+rVV10 and on the same k-points, another state, with opposed spins and no net moment, has a gap that is 0.11 eV wider."]}, "run_times": {"this_property": ["r²SCAN+rVV10 single point, 2 runs (8 atoms, 80 k-points, spin-polarised): 2.3 to 3.4 min each on 4 vCPUs (Intel Xeon).", "r²SCAN+rVV10 single point, 12 runs (spin-polarised): from 22 s (16 atoms, 40 k-points) to 45 min (32 atoms, 24 k-points) on 16 vCPUs, summing to 1.9 h.", "r²SCAN+rVV10 single point (32 atoms, 24 k-points, spin-polarised): 50 s on 16 vCPUs (AMD EPYC).", "UppASD, classical Heisenberg Monte Carlo temperature scan with the model's ground state and spin waves (2 spins and 6 couplings per cell, supercells of some thousands of spins): 27 s on 16 vCPUs (AMD EPYC).", "Together these used 32 vCPU-hours."]}}